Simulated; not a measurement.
{"formula": "TaMoAu", "space_group": "P2_1/m", "property": "electric field gradients and quadrupole couplings", "method": {"name": "r²SCAN", "program": "dft", "known_error": "These runs use's own PAW data, which differ from the ground state's."}, "notes": ["The gradients are for atoms at rest. Vzz is the tensor's principal value of largest size. A coupling is the size of eQVzz/h, for the isotope's tabulated quadrupole moment Q (Stone, IAEA, INDC(NDS)-0833, 2021).", "Spin–orbit coupling is left out, which can move the gradients at and beside Ta and Au. In our tests it moved some heavy elements' by next to nothing, and Bi's in Bi₂Se₃ by over half."], "caution": "Some of these results are doubtful; see the notes after them.", "values": {"sites": {"Ta": {"Vzz_1e21_V_per_m2": 6.37, "asymmetry": 0.02, "isotope": "181Ta", "quadrupole_coupling_size_MHz": 488, "highest_NQR_line_MHz": 105}, "Mo": {"Vzz_1e21_V_per_m2": -0.79, "asymmetry": 0.47, "isotope": "95Mo", "quadrupole_coupling_size_MHz": 0.421, "highest_NQR_line_MHz": 0.121}, "Au": {"Vzz_1e21_V_per_m2": -9.58, "asymmetry": 0.0, "Vzz_axis": "along c (towards a neighbouring Mo)", "isotope": "197Au", "quadrupole_coupling_size_MHz": 127, "highest_NQR_line_MHz": 63.4}}}, "structure": {"cell": {"a": 3.308, "b": 3.311, "c": 9.253, "beta": 90.96}, "sites": [["Ta", "2e", 0.2378, 0.25, 0.2486], ["Mo", "2e", 0.2403, 0.25, 0.9175], ["Au", "2e", 0.2541, 0.25, 0.5867]], "relaxed_in": "r²SCAN", "starting_structure": "a calculated one from the Alexandria database"}, "ground_state": {"method": "r²SCAN", "program": "dft", "energy_above_hull_meV_per_atom": 66, "magnetic_order": "none"}, "notes_on_the_results": {"notes": ["By Löwdin's projections in the DFT code, Au's d orbitals hold 9.53 electrons, and dxy + dx²−y² − (dxz + dyz)/2 − dz² is +0.04, with z along the axis of Vzz. These counts move charge from anions to cations, so they compare only between sites with like neighbours, and to about 0.03 electron. A positive imbalance makes Vzz more positive, but uneven p orbitals, which aren't counted, often outweigh it.", "The gradient at Au is less sure than the known error says. Those of linear gold(I) were 11 to 38% too small, and those of square-planar gold(III) up to 1.9 mm/s off, most of all where the measured one is near zero.", "At Ta and Mo, a coarser mesh of k-points may change the gradient by up to a quarter, or by 0.04 × 10²¹ V/m² where it is small."]}, "run_times": {"this_property": ["r²SCAN single point with electric field gradients (6 atoms, 3,888 k-points): 90 s on 16 vCPUs (Intel Xeon).", "r²SCAN single point with electric field gradients on a coarser k-mesh as a check (6 atoms, 1,820 k-points): 2.6 min on 4 vCPUs (Intel Xeon).", "r²SCAN single point (6 atoms, 864 k-points): 49 s on 4 vCPUs (Intel Xeon).", "Together these used 38 vCPU-minutes."]}}